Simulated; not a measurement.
{"formula": "KCuAlF6", "space_group": "Pnma", "property": "surface energy and band edges", "of": {"face": "(0 0 1)", "terminations": ["2 F, with F at 0.60 Å beneath it as cut", "K, with 3 F at 0.46 Å beneath it as cut"]}, "method": {"name": "r²SCAN on a slab, with HSE06 for the band edges that are marked so", "program": "dft", "known_error": "Magnets with a gap are untested, and on ten faces of other crystals ionisation energies were on average 0.8 eV too low in r²SCAN and 0.4 eV off in HSE06, and up to 1.7 and 1.1 too low."}, "notes": ["The slab was started in the crystal's magnetic order, and no other was tried at the face.", "The band edges are the crystal's own, and leave out the face's states in the gap, which either side may hold.", "The moments are sizes, for each element's outermost atoms, however deep those lie. Each is within a sphere whose radius is about 0.4 of its atom's shortest bond, so a change in that bond at the face changes the value by that alone.", "The cut breaks 15.0 K–F (2.80 to 3.13 Å), 4.3 Al–F (1.80 Å) and 4.3 Cu–F (2.15 Å) bonds per nm², for the two new faces together.", "The slab's two sides differ, so its energy and stress are their means, and any pair of numbers is in the order of the terminations.", "The slab's atoms weren't shaken in DFT, so any distortion that orders the orbitals at the face may have been missed. In our tests with a U on six faces whose ions have a choice of orbitals, shaking lowered two surface energies, by 12 and 23%.", "The slab is bare and stoichiometric. A learned potential (PET-OMat) chose its cut and starting positions, from which r²SCAN relaxed it, with its middle held. A reconstruction may have been missed.", "The remaining notes are on the crystal's structure and ground state.", "r²SCAN can choose the wrong magnetic order, or give one to a crystal that really has none."], "caution": "Some of these results are doubtful; see the notes after them.", "structure": {"cell": {"a": 6.632, "b": 7.039, "c": 9.739}, "sites": [["K", "4c", 0.0141, 0.25, 0.3814], ["Cu", "4c", 0.1839, 0.25, 0.7382], ["Al", "4a", 0, 0, 0], ["F", "4c", 0.0679, 0.25, 0.0135], ["F", "4c", 0.4252, 0.25, 0.8379], ["F", "8d", 0.1139, 0.5092, 0.8322], ["F", "8d", 0.2387, 0.5574, 0.0751]], "relaxed_in": "r²SCAN", "starting_structure": "a calculated one from the Materials Project", "slab": {"atoms": 108, "thickness_A": 29.2, "surface_cell": {"a": 6.63, "b": 7.04, "gamma": 90.0}}}, "values": {"mean_surface_energy_J_per_m2": 0.69, "ionisation_energy_eV": [7.51, 6.02], "electron_affinity_eV": [6.13, 4.63], "ionisation_energy_hse06_eV": [9.48, 7.95], "electron_affinity_hse06_eV": [4.73, 3.2], "empty_surface_states_below_conduction_bottom_eV": 0.25, "mean_tensile_surface_stress_averaged_over_directions_N_per_m": -0.2, "outer_atoms_move_out_from_slab_middle_A": [{"F": 0.26}, {"K": -0.45}], "moment_within_spheres_of_topmost_atoms_μB": [{"Cu": 0.76}, {"Cu": 0.73}], "their_moment_within_spheres_in_the_crystal_μB": [{"Cu": 0.77}, {"Cu": 0.77}]}, "ground_state": {"method": "r²SCAN", "program": "dft", "energy_above_hull_meV_per_atom": 0, "magnetic_order": "antiferromagnetic"}, "notes_on_the_results": {"notes": ["Relaxed in a learned potential, the crystal itself gains a little by distorting, which may have lowered this surface energy by up to 0.04 J/m².", "Another cut of this face, which the learned potential puts about as low or lower, wasn't calculated to the end or failed a check.", "The remaining notes are on the crystal's structure and ground state.", "Without a U, the gap in r²SCAN of a compound with moments on an open d shell can be several times too narrow."]}, "run_times": {"this_property": ["The learned potential PET-OMat, first guess at the structure, which DFT may not use (36 atoms): 13 s on 4 vCPUs (AMD EPYC).", "The learned potential PET-OMat, screening and relaxations of candidate slabs, 4 runs: from 2.9 min (at most 96 atoms, 1 face) to 9.5 min (at most 200 atoms, 8 faces) on 16 vCPUs (AMD EPYC), summing to 23 min.", "r²SCAN relaxation in a fixed cell, 6 runs (spin-polarised, cell with vacuum): from 65 s (72 atoms, 6 k-points, 6 steps) to 2.5 min (108 atoms, 8 k-points, 7 steps) on 16 vCPUs (AMD EPYC), summing to 12 min.", "r²SCAN single point, 17 runs (spin-polarised): from 17 s (36 atoms, 36 k-points) to 22 min (108 atoms, 72 k-points, cell with vacuum) on 16 vCPUs, summing to 59 min.", "r²SCAN single point with band energies, 4 runs (spin-polarised): from 19 s (36 atoms, 24 k-points, bands at 1 k-point) to 6.2 min (108 atoms, 12 k-points, bands at 14 k-points, cell with vacuum) on 16 vCPUs, summing to 12 min.", "HSE06 single point, 4 runs (spin-polarised): from 70 s (36 atoms, 24 k-points) to 16 min (72 atoms, 6 k-points, cell with vacuum) on 16 vCPUs, summing to 22 min.", "Together these used 34 vCPU-hours.", "These runs were for 4 cuts of its faces together."]}}